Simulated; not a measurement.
{"formula": "Ca8Rh3Ag2", "space_group": "Cmmm", "property": "electric field gradients and quadrupole couplings", "method": {"name": "r²SCAN", "program": "dft", "known_error": "In our tests on 74 crystals, 83 quadrupole couplings of various elements lay typically 10% from the measured ones, and within 25% four times in five, though small ones can be far off."}, "notes": ["The gradients are for atoms at rest. Vzz is the tensor's principal value of largest size. A coupling is the size of eQVzz/h, for the isotope's tabulated quadrupole moment Q (Stone, IAEA, INDC(NDS)-0833, 2021). A site's number counts its element's sites in the structure's order."], "caution": "Some of these results are doubtful; see the notes after them.", "structure": {"cell": {"a": 9.896, "b": 14.342, "c": 4.979}, "sites": [["Ca", "4i", 0, 0.1153, 0], ["Ca", "4i", 0, 0.3856, 0], ["Ca", "8q", 0.2474, 0.3858, 0.5], ["Rh", "2c", 0.5, 0, 0.5], ["Rh", "4g", 0.2528, 0, 0], ["Ag", "4j", 0, 0.2529, 0.5]], "relaxed_in": "r²SCAN", "starting_structure": "a calculated one from the Alexandria database"}, "values": {"sites": {"Ca1": {"Vzz_1e21_V_per_m2": 1.45, "asymmetry": 0.72, "Vzz_axis": "along c", "isotope": "43Ca", "quadrupole_coupling_size_MHz": 1.43, "highest_NQR_line_MHz": 0.29}, "Ca2": {"Vzz_1e21_V_per_m2": -1.19, "asymmetry": 0.2, "Vzz_axis": "along c", "isotope": "43Ca", "quadrupole_coupling_size_MHz": 1.17, "highest_NQR_line_MHz": 0.25}, "Ca3": {"Vzz_1e21_V_per_m2": 1.23, "asymmetry": 0.68, "Vzz_axis": "towards a neighbouring Ag", "isotope": "43Ca", "quadrupole_coupling_size_MHz": 1.21, "highest_NQR_line_MHz": 0.247}, "Rh1": {"Vzz_1e21_V_per_m2": 2.19, "asymmetry": 0.69}, "Rh2": {"Vzz_1e21_V_per_m2": 2.17, "asymmetry": 0.03}, "Ag": {"Vzz_1e21_V_per_m2": -2.41, "asymmetry": 0.0}}}, "ground_state": {"method": "r²SCAN", "program": "dft", "energy_above_hull_meV_per_atom": 80, "magnetic_order": "none"}, "notes_on_the_results": {"notes": ["At Rh1, Rh2 and Ag, a coarser mesh of k-points may change the gradient by up to a quarter, or by 0.04 × 10²¹ V/m² where it is small."]}, "run_times": {"this_property": ["r²SCAN single point with electric field gradients, 2 runs (13 atoms): 18 s (250 k-points) and 56 s (540 k-points) on 16 vCPUs (Intel Xeon)."]}}